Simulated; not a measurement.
{"subject": "Segregation of Pd to the coincidence interface of Mo(110) with β-Si3N4(0001)", "series": ["Guests at the coincidence interface of Mo(110) with β-Si3N4(0001), in which the guest changes", "Pd at the interfaces of Mo (bcc), in which the other material or the faces that meet changes"], "method": "Plane-wave PAW r²SCAN, at a cutoff of 510 eV, with no spin–orbit coupling, zero-point energy or entropy. The periodic cell has 202 sites and one guest for every 1.05 nm² of the interface, 7.7 Å from its images. Its size is fixed, and its second interface, whose atoms are held, is 13.0 Å away across the Mo. The learned potential PET-MAD proposed forms at the interface from 45 starts. r²SCAN relaxed 7 of those forms, mostly the likeliest to be lowest. The perfect crystal, in a cell of 128 sites, was searched likewise. The starts had the guest both on sites and in holes, and an atom that it replaces goes to the perfect crystal. A guest beside a vacancy wasn't tried, and a large one may lie lower there. Nor was it tried on the sites of the Si3N4 or inside that, where it may lie lower. Relaxations ran to 0.015 eV/Å, looser than the program's default, on 3 k-points with a Gaussian smearing of 0.25 eV. Each energy is a single point on 24 k-points, at a smearing of 0.15 eV, with a search for lower electronic states, extrapolated to no smearing. In those the program solves a few k-points and interpolates to the rest, which isn't its default, and the search's trials take a coarser mesh. The other cells' meshes are about as dense. The other methods are such single points on r²SCAN's lowest structures, scaled to their own volume of Mo: PBEsol (480 eV, lengths × 0.9932) and RPBE (480 eV, lengths × 1.008). Neighbours are an element's atoms up to 1.25 times as far as its nearest. A segregation energy is a form's energy less that of the guest's lowest form in the perfect crystal, so a negative one means that the interface binds it. Whether the guest would dissolve or precipitate isn't tested.", "known_errors": "In our tests on 6 cases at interfaces, twice the area moved the lowest segregation energy by 0.04 eV on average (8% of the mean size, and at most 0.11 eV), and the change in the work of separation by 0.07 eV on average (8% of the mean size, and at most 0.18 eV). Harder searches on other potentials found a form over 0.05 eV lower, in the bulk or at the interface, in none of 20 random cases, and on the faces in 4 of 20. None of those tests had a compound wire or SiO2. ", "lab_check": "Too few measurements could be compared to pass or fail our segregation energies at interfaces. Against the only one, a loosely measured enthalpy at Al's interface with Al₂O₃, r²SCAN bound the guest too weakly, by 57% of the measured size.", "clean_interface": {"method": "r²SCAN", "surface_cells_of_wire_and_partner": [15, 2], "angle_between_their_shortest_lattice_vectors_deg": 19.5, "wire_strain_percent": 0, "partner_principal_strains_percent": [3.6, 1.5], "wire_thickness_A": 13.0, "partner_thickness_A": 12.1, "wire_atoms_in_a_full_layer": 15, "wire_atoms_added_at_the_interface": 0, "wires_outer_layers": [{"atoms": 15, "spacing_from_the_partners_first_layer_A": 1.93}], "pairs_across_the_interface": {"Mo-N": {"shortest_A": 2.11, "within_2.7_A": {"pairs_per_nm2": 15.2, "mean_A": 2.3}}, "Mo-Si": {"shortest_A": 2.39, "within_3.18_A": {"pairs_per_nm2": 18.0, "mean_A": 2.68}}}, "work_of_separation_J_m2": 3.3, "parted_face": "The faces keep the interface's own arrangement or number of atoms, so they aren't both perfect.", "work_of_adhesion_against_a_perfect_face_J_m2": 3.16, "work_of_parting_one_layer_within_the_wire_J_m2": 5.85, "found_by": "learned potentials' searches over translations and the number of the wire's atoms, with the lowest forms relaxed in r²SCAN. The orientation and termination were chosen, and the interface was kept sharp."}, "in_the_perfect_crystal": [{"form": "in place of Mo", "r²SCAN": {"site_without_the_guest": {"neighbours": "14 Mo at a mean 2.91 Å", "Voronoi_volume_A3": 15.6}, "guest_to_neighbours_A": {"Mo": [2.78, 2.78, 2.78, 2.78, 2.78, 2.78, 2.78, 2.78, 3.1, 3.1, 3.1, 3.1, 3.1, 3.11]}, "guest_Voronoi_volume_A3": 16.1, "largest_move_of_the_host_A": 0.05, "guest_Bader_charge_e": -0.88}}], "at_the_interface": [{"form": "in place of Mo, 1.2 Å from the plane", "such_places_per_nm2": 0.95, "r²SCAN": {"site_without_the_guest": {"neighbours": "1 Si at a mean 2.48 Å, 9 Mo at a mean 2.79 Å and 5 N at a mean 3.40 Å", "Voronoi_volume_A3": 15.3}, "guest_to_neighbours_A": {"Si": [2.32], "Mo": [2.62, 2.72, 2.73, 2.78, 2.81, 2.87, 2.96, 3.04, 3.08, 3.09], "N": [3.16, 3.19, 3.3, 3.41, 3.52]}, "guest_Voronoi_volume_A3": 15.8, "largest_move_of_the_host_A": 0.15, "guest_Bader_charge_e": -1.12, "segregation_energy_eV": -1.78}}, {"form": "in place of Mo, 1.1 Å from the plane", "such_places_per_nm2": 0.95, "r²SCAN": {"site_without_the_guest": {"neighbours": "1 Si at a mean 2.39 Å, 1 N at a mean 2.48 Å and 10 Mo at a mean 2.86 Å", "Voronoi_volume_A3": 15.3}, "guest_to_neighbours_A": {"Si": [2.29], "Mo": [2.62, 2.72, 2.73, 2.74, 2.86, 2.87, 2.87, 2.99, 3.04, 3.23], "N": [2.87, 3.54]}, "guest_Voronoi_volume_A3": 15.8, "largest_move_of_the_host_A": 0.28, "guest_Bader_charge_e": -1.08, "segregation_energy_eV": -1.23}}, {"form": "in place of Mo, 1.1 Å from the plane", "such_places_per_nm2": 0.95, "r²SCAN": {"site_without_the_guest": {"neighbours": "1 N at a mean 2.26 Å, 10 Mo at a mean 2.86 Å and 3 Si at a mean 2.80 Å", "Voronoi_volume_A3": 14.6}, "guest_to_neighbours_A": {"N": [2.26], "Mo": [2.65, 2.65, 2.81, 2.86, 2.91, 2.92, 2.98, 2.99, 3.03, 3.15], "Si": [2.71, 2.74, 2.9]}, "guest_Voronoi_volume_A3": 15.0, "largest_move_of_the_host_A": 0.14, "guest_Bader_charge_e": -0.62, "segregation_energy_eV": -1.1}}, {"form": "in place of Mo, 0.9 Å from the plane (the roomiest site)", "such_places_per_nm2": 0.95, "r²SCAN": {"site_without_the_guest": {"neighbours": "9 Mo at a mean 2.86 Å, 1 N at a mean 2.64 Å and 4 Si at a mean 3.57 Å", "Voronoi_volume_A3": 16.9}, "guest_to_neighbours_A": {"Mo": [2.67, 2.74, 2.74, 2.76, 2.82, 2.92, 3.03, 3.05, 3.1, 3.28], "N": [2.93, 3.49, 3.56], "Si": [3.14, 3.78, 3.83, 3.92]}, "guest_Voronoi_volume_A3": 18.0, "largest_move_of_the_host_A": 0.24, "guest_Bader_charge_e": -0.62, "segregation_energy_eV": -1.03}}, {"form": "in place of Mo, 0.9 Å from the plane", "such_places_per_nm2": 0.95, "r²SCAN": {"site_without_the_guest": {"neighbours": "1 N at a mean 2.41 Å, 10 Mo at a mean 2.90 Å and 1 Si at a mean 2.70 Å", "Voronoi_volume_A3": 15.9}, "guest_to_neighbours_A": {"Mo": [2.69, 2.77, 2.8, 2.82, 2.83, 2.87, 2.98, 2.99, 3.15, 3.22], "Si": [2.71], "N": [2.76, 3.31, 3.41]}, "guest_Voronoi_volume_A3": 16.8, "largest_move_of_the_host_A": 0.28, "guest_Bader_charge_e": -0.64, "segregation_energy_eV": -0.96}}, {"form": "in place of Mo, 0.9 Å from the plane", "such_places_per_nm2": 0.95, "r²SCAN": {"site_without_the_guest": {"neighbours": "1 N at a mean 2.40 Å, 1 Si at a mean 2.65 Å and 10 Mo at a mean 2.90 Å", "Voronoi_volume_A3": 15.8}, "guest_off_that_site_A": 0.32, "guest_to_neighbours_A": {"Si": [2.38], "Mo": [2.69, 2.73, 2.79, 2.81, 2.83, 2.9, 2.92, 3.01, 3.27, 3.29], "N": [2.88, 3.35, 3.41, 3.5]}, "guest_Voronoi_volume_A3": 16.6, "largest_move_of_the_host_A": 0.27, "guest_Bader_charge_e": -0.87, "segregation_energy_eV": -0.8}}, {"form": "in place of Mo, 0.8 Å from the plane (the tightest site)", "such_places_per_nm2": 0.95, "r²SCAN": {"site_without_the_guest": {"neighbours": "2 N at a mean 2.15 Å, 2 Si at a mean 2.77 Å and 9 Mo at a mean 2.90 Å", "Voronoi_volume_A3": 13.9}, "guest_off_that_site_A": 0.36, "guest_to_neighbours_A": {"Si": [2.56], "N": [2.62, 2.62], "Mo": [2.66, 2.67, 2.72, 2.78, 2.85, 2.88, 2.9, 2.98, 3.1, 3.29]}, "guest_Voronoi_volume_A3": 15.1, "largest_move_of_the_host_A": 0.6, "guest_Bader_charge_e": -0.56, "segregation_energy_eV": -0.05}}], "lowest_form": {"segregation_energy_eV": {"r²SCAN": -1.78, "PBEsol": -1.62, "RPBE": -1.58}, "agreement": "The methods agree on the sign. In r²SCAN, PBEsol and RPBE the interface binds the guest. They span 0.20 eV, or 11% of the largest."}, "cohesion": {"method": "The cell is parted between its two materials by 13 Å of vacuum, with a dipole correction, and relaxed. The change in the work of separation is the guest's energy on the faces less that in its lowest form at the interface (Rice and Wang's measure), so a positive one strengthens it and a negative one embrittles it. This is ideal brittle parting, with no plasticity, and it matters only as far as the guest gathers there. r²SCAN relaxed 6 of the potential's forms on the faces. The two materials stay joined at the cell's second interface.", "lab_check": "This sort missed its lab check, of the sign of a guest's effect on adhesion. With the guest in the lowest form that counted on either face, r²SCAN (in some cases r²SCAN+rVV10) had the right sign in 12 of 13 cases where it lowers a measured adhesion, and in 6 of 11 where it raises one (3 of 11 before we found values on oxides' faces unsound, and stopped counting them). With the guest kept on the wire's face those were 9 of 13 and 9 of 11. Most of the measurements are loose, and a bare face can be far more reactive than a real one.", "doubts": ["Some of these results are doubtful; see the notes after them."], "with_the_guest_on_the_face_of_the_wire": {"form": "added, 1.9 Å beyond the outermost plane of the face of Mo", "r²SCAN": {"guest_to_neighbours_A": {"Mo": [2.55, 2.55, 2.91, 2.94]}, "largest_move_of_the_host_A": 0.08, "guest_Bader_charge_e": -0.56, "change_in_work_function_eV": -0.19, "segregation_energy_eV": -1.36}, "change_in_work_of_separation_eV_per_guest": {"r²SCAN": 0.42, "PBEsol": 0.41, "RPBE": 0.1}, "on_another_form": "In PBEsol the change is that of another of r²SCAN's forms there, which lies lower in that method."}, "with_the_guest_on_the_face_of_the_other_material": {"form": "added, 0.3 Å beneath the outermost plane of the face of Si3N4", "r²SCAN": {"guest_to_neighbours_A": {"N": [2.01, 2.11], "Si": [2.21, 2.74]}, "largest_move_of_the_host_A": 0.59, "guest_Bader_charge_e": -0.06, "change_in_work_function_eV": -0.31}}, "notes_on_the_results": {"doubts": ["So its faces are metastable, and the value of a guest that disturbs them is unsure by up to about 0.9 eV.", "The bare Si3N4 is rough and soft. "]}}, "structure": {"about": "The lowest form at the interface, relaxed in r²SCAN, in Å, from the guest outwards. The interface is normal to z.", "cell": [[0.0, 7.718, 0.0], [-13.643, 0.0, 0.0], [-1.589, -1.195, 25.086]], "atoms": "Pd 0.00 0.00 0.00; Si 0.59 0.93 2.04; Mo 1.00 1.19 -2.11; Mo -0.88 -1.48 -2.10; Mo -2.73 -0.12 0.07; Mo 2.76 -0.28 0.24; Mo -0.97 2.63 0.19; Mo 1.00 -2.68 0.23; Mo -1.75 1.15 -2.10; Mo 1.81 2.43 0.20; Mo 1.81 -1.42 -2.04; Mo -1.70 -2.57 0.19; N -2.10 -1.23 2.01; N 2.34 1.06 1.89; N 0.02 2.57 2.06; N 2.32 -1.87 1.66; N 0.10 0.17 3.51; Si -1.00 -1.19 3.39; N 0.10 -2.57 3.27; Mo 0.01 3.70 -2.04; Mo -3.58 2.29 0.11; Mo 0.05 -0.13 -4.32; Mo 3.66 1.15 -2.07; Mo -3.59 -1.41 -2.11; Si 1.85 -2.31 3.34; Si -3.83 -0.98 2.14; Mo 3.68 -2.74 0.10; Si 4.04 0.79 2.14; Si -0.54 3.51 3.41; Mo -0.87 2.44 -4.30; Mo -2.69 3.71 -2.10; Si 0.67 1.09 4.89; Mo 2.75 3.74 -2.04; Mo -2.68 -0.14 -4.32; Mo -4.51 1.14 -2.12; Mo 2.76 -0.15 -4.32; Mo 0.95 -2.71 -4.31; Mo -4.45 -2.72 -0.05; Mo 4.56 -1.39 -2.10; Mo 1.85 2.44 -4.31; Si 3.40 3.57 2.02; Mo 4.76 2.41 0.04; N -1.92 -1.14 4.90; Mo -1.79 -2.71 -4.32; Si -3.31 3.76 2.13; N -4.44 2.41 2.07; Mo -5.45 -0.20 0.15; Mo 5.47 -0.20 0.14; N -4.21 -0.09 3.57; N 2.43 1.31 4.82; N 2.38 -1.48 4.82; N -0.07 2.70 4.89; N -4.46 -2.62 2.21; N 4.57 -0.11 3.52; N 4.69 2.43 2.34; N -2.30 -4.03 3.53; N 2.67 -3.84 3.54; Si 3.48 -0.12 4.87; Mo -3.61 2.42 -4.32; Si -4.91 1.50 3.45; Si -3.68 -0.96 4.97; Mo 3.65 -2.71 -4.31; N 0.16 0.27 6.35; Si -0.90 -1.14 6.32; Si 3.15 2.92 4.92; Mo 0.95 1.15 -6.54; Mo -6.25 2.47 0.15; Mo 4.57 2.42 -4.31; Mo -0.88 -1.43 -6.56; N 0.15 -2.56 6.28; Mo -4.51 -2.72 -4.33; Mo -6.34 -1.42 -2.12; Mo 6.42 1.11 -2.07; Mo -1.79 1.13 -6.54; Mo -5.43 3.68 -2.10; Mo 6.36 -2.69 0.02; Mo -5.43 -0.16 -4.34; Mo 1.85 -1.43 -6.55; Mo 5.49 3.71 -2.12; Si 1.90 -2.35 6.29; Mo 5.48 -0.15 -4.33; N -4.41 2.33 4.92; N -4.39 -2.58 4.95; Si -6.19 -2.89 2.12; Si 6.31 -0.35 3.39; Si -3.33 -3.99 4.96; N -6.84 -1.16 1.88; Si -0.57 3.55 6.33; Si 5.91 2.64 3.56; Mo 0.02 3.71 -6.53; N 4.92 2.73 4.99; N -6.66 1.28 3.39; Mo 3.66 1.15 -6.54; N -4.15 -0.09 6.40; Mo -3.62 -1.44 -6.56; N 4.47 -0.16 6.32; N -2.33 -4.01 6.39; Si 0.68 1.10 7.80; N 2.66 -3.95 6.36; Mo -2.70 3.71 -6.53; Mo 2.76 3.72 -6.55; Mo -4.52 1.11 -6.56; Mo -6.34 2.42 -4.33; N -1.88 -1.10 7.78; Mo 4.57 -1.44 -6.56; Si -4.91 1.50 6.37; Mo 6.39 -2.73 -4.33; N -0.08 2.70 7.77; N 2.44 1.30 7.78; N 2.43 -1.53 7.75; Si -6.15 -2.77 4.97; N -6.74 -3.63 3.57; Si 3.49 -0.12 7.76; N -6.88 -1.17 4.88; Si -3.65 -0.93 7.84; Mo 0.02 -0.12 -8.77; Si 6.24 -0.30 6.31; Si 3.15 2.92 7.82; Mo -0.87 2.41 -8.73; Si 5.92 2.73 6.41; Mo 2.75 -0.11 -8.79; Mo 6.38 1.11 -6.56; Mo 0.91 -2.72 -8.77; Mo -6.34 -1.45 -6.55; N 0.20 0.25 9.24; Mo -2.68 -0.15 -8.85; N -4.39 2.35 7.80; Mo -5.44 3.70 -6.55; Mo 1.84 2.46 -8.77; Mo -1.78 -2.66 -8.73; N -6.68 1.31 6.34; Mo 5.48 3.70 -6.56; Si -0.89 -1.13 9.21; N -4.37 -2.54 7.87; Si -3.32 -3.96 7.84; N 0.16 -2.56 9.22; N 4.92 2.78 7.84; Si 1.92 -2.37 9.20; Mo -3.59 2.37 -8.70; Mo 3.65 -2.74 -8.78; N -6.66 -3.58 6.42; Si -0.56 -4.18 9.22; N -4.14 -0.08 9.28; N 4.49 -0.11 9.19; Mo -4.52 -2.72 -8.77; Mo 4.56 2.42 -8.85; Si -6.13 -2.71 7.84; Mo 5.46 -0.16 -8.75; N -2.32 -3.97 9.28; Mo -5.43 -0.20 -8.87; N 2.64 -3.97 9.28; N -6.89 -1.12 7.76; Si -4.89 1.53 9.25; Si 0.71 1.06 10.73; N -1.92 -1.10 10.64; N -0.04 2.64 10.61; N 2.50 -1.53 10.61; Mo 1.77 -1.39 -10.85; Mo 0.92 1.34 -10.98; N 2.46 1.29 10.76; Mo -0.96 -1.47 -11.07; Mo 6.39 -2.76 -8.81; Si 3.53 -0.10 10.66; Mo -1.71 1.09 -11.09; Si 5.93 2.79 9.26; Si -3.68 -0.91 10.76; N -6.66 1.37 9.26; Si 3.14 2.91 10.77; Mo -0.03 3.77 -10.96; Mo 7.29 2.35 -8.77; Mo -2.71 3.70 -10.72; Mo 3.57 1.09 -11.06; N -4.33 2.41 10.65; Si -7.38 -0.24 9.17; Mo -3.70 -1.68 -11.15; Si -3.27 -3.94 10.78; Mo 4.63 -1.49 -10.91; N -6.64 -3.52 9.30; Mo -4.42 1.13 -11.05; N -4.36 -2.53 10.88; Mo 2.75 3.80 -11.05; N 4.90 2.85 10.67; N 0.27 0.11 12.12; Si -0.90 -1.22 12.04; N 0.21 -2.59 11.98; Si 1.94 -2.31 12.06; Mo -5.50 3.49 -10.78; N -6.81 -1.06 10.58; Si -6.13 -2.65 10.74; Mo 6.23 1.01 -11.05; Si -0.45 -4.22 12.06; N 4.61 -0.04 11.98; N -4.28 -0.02 12.13; Mo 5.47 3.77 -11.03; N -2.18 -3.93 12.17; Si -4.82 1.65 12.14; N 2.61 -4.03 12.29; Mo 7.32 -1.44 -11.03; Si 5.87 2.93 12.09; N -6.61 1.47 12.14; Si -7.33 -0.19 11.97; N -6.77 -3.35 12.18"}, "run_times": ["relaxations with the learned potential PET-MAD, which propose the guest's sites, 3 runs (128 to 202 atoms): 129 to 273 s each on 16 vCPUs (AMD EPYC, Intel Xeon).", "r²SCAN relaxation, 14 runs (128 to 202 atoms): 151 to 1,452 s each on 8 vCPUs (AMD EPYC, AMD EPYC 9755, Intel Xeon).", "r²SCAN single point, with a search for lower electronic states, in the DFT code, 2 runs (128 to 202 atoms): 35 to 65 s each on one H200.", "r²SCAN single point, with a search for lower electronic states, in the DFT code, 5 runs (128 to 203 atoms): 38 to 82 s each on one H100.", "PBEsol stresses of the perfect crystal, for its lattice, in the DFT code (1 atoms): 5 s on 16 vCPUs (AMD EPYC).", "PBEsol single point, with a search for lower electronic states, in the DFT code, 6 runs (128 to 203 atoms): 24 to 42 s each on one H100.", "PBEsol single point, with a search for lower electronic states, in the DFT code, 2 runs (128 to 202 atoms): 269 to 470 s each on 16 vCPUs (AMD EPYC).", "RPBE stresses of the perfect crystal, for its lattice, in the DFT code (1 atoms): 4 s on 16 vCPUs (AMD EPYC).", "RPBE single point, with a search for lower electronic states, in the DFT code, 4 runs (128 to 203 atoms): 20 to 43 s each on one H100.", "RPBE single point, with a search for lower electronic states, in the DFT code, 2 runs (128 to 202 atoms): 164 to 396 s each on 16 vCPUs (AMD EPYC).", "r²SCAN single point, with a search for lower electronic states, in the DFT code, 7 runs (202 atoms): 743 to 1,321 s each on 16 vCPUs (AMD EPYC, Intel Xeon, Intel Xeon 6975P-C).", "RPBE single point, with a search for lower electronic states, in the DFT code, 2 runs (202 atoms): 27 to 33 s each on one H200.", "r²SCAN relaxation (202 atoms): 18 s on one H200.", "r²SCAN relaxation, 9 runs (202 to 203 atoms): 297 to 1,376 s each on 16 vCPUs (AMD EPYC, Intel Xeon, Intel Xeon 6975P-C)."]}